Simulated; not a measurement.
{"material": "amorphous Ge₁₈Ga₅Te₇₇", "nominal_atomic_percent": {"Ga": 5.0, "Ge": 18.0, "Te": 77.0}, "how_its_cells_were_made": "A learned potential (a NEP) cooled 6 melts of about 100 atoms (starting temperature 1200 K) at 0.7 K/ps, under 0.3 GPa, and another, PET-MAD, annealed them. VASP, in r²SCAN+rVV10 without spin, then relaxed each glass's atoms and volume at 0 K. The melts were cooled under a load, which was chosen to bring six trial glasses near their measured densities. So fast a quench leaves more disorder than a real glass has, and the composition may really crystallise or unmix.", "cell": "Number 1 of 6. One cell's values scatter about the glass's.", "atoms_in_the_cell": {"Ga": 4, "Ge": 18, "Te": 76}, "structure": {"method": "A learned potential's quench, last relaxed in r²SCAN+rVV10 by our DFT code.", "cubic_cell_side_angstrom": 14.979, "positions_angstrom": {"Ga": [[14.41, 14.6, 5.23], [11.58, 10.37, 6.64], [8.96, 8.66, 4.47], [12.7, 2.91, 5.14]], "Ge": [[1.64, 5.72, 1.78], [7.39, 6.22, 11.2], [5.63, 5.09, 0.02], [14.47, 1.41, 1.57], [8.39, 1.53, 8.0], [6.98, 1.55, 14.07], [10.98, 12.07, 10.22], [2.41, 4.79, 12.56], [2.63, 7.37, 5.25], [10.37, 4.22, 9.87], [9.54, 4.9, 13.76], [12.89, 6.96, 11.94], [5.29, 9.49, 5.51], [4.93, 14.13, 7.54], [1.14, 5.95, 8.74], [3.24, 12.91, 10.52], [5.92, 1.91, 4.93], [3.62, 6.64, 11.24]], "Te": [[5.23, 3.76, 3.07], [9.13, 13.08, 11.76], [8.62, 7.16, 2.32], [14.06, 10.5, 7.48], [1.7, 3.81, 10.13], [14.6, 12.42, 10.21], [8.23, 3.74, 11.45], [14.61, 5.27, 0.13], [11.89, 7.27, 14.41], [11.25, 10.88, 1.84], [6.16, 5.74, 5.06], [7.34, 8.29, 6.62], [6.68, 3.31, 7.05], [10.39, 4.21, 5.18], [6.03, 11.85, 4.84], [11.24, 14.06, 13.51], [4.72, 8.85, 12.43], [7.6, 11.03, 13.77], [4.95, 1.0, 0.8], [8.16, 14.39, 6.49], [10.47, 1.78, 1.35], [5.11, 3.5, 12.93], [12.44, 13.96, 9.14], [3.28, 0.34, 11.6], [13.64, 6.27, 8.01], [11.99, 0.47, 4.94], [10.83, 5.49, 2.69], [5.82, 12.33, 10.34], [10.62, 9.69, 13.93], [7.25, 0.48, 10.17], [3.4, 6.82, 0.23], [5.68, 13.05, 13.58], [11.33, 8.11, 5.37], [0.14, 12.51, 1.89], [3.07, 12.69, 2.0], [11.39, 12.08, 4.55], [6.91, 7.17, 13.63], [1.14, 0.29, 3.23], [10.9, 2.29, 8.16], [9.08, 14.51, 0.41], [8.59, 11.25, 3.68], [2.5, 12.93, 8.02], [4.7, 1.37, 9.34], [9.91, 6.28, 8.34], [14.17, 14.64, 11.95], [13.2, 8.97, 2.64], [0.43, 0.52, 7.51], [13.86, 3.61, 2.81], [9.66, 10.84, 8.36], [5.47, 6.18, 9.41], [1.79, 8.1, 10.06], [8.11, 3.51, 0.67], [0.47, 6.91, 12.88], [2.99, 5.39, 6.97], [12.61, 14.62, 1.23], [5.94, 13.42, 1.42], [1.26, 14.18, 13.81], [13.15, 8.52, 9.64], [14.19, 3.08, 7.29], [2.35, 3.53, 3.1], [6.25, 10.02, 1.17], [14.48, 11.94, 4.76], [5.64, 9.6, 9.9], [3.86, 0.5, 5.45], [0.77, 2.0, 14.36], [4.73, 7.67, 3.55], [9.46, 7.69, 10.68], [8.02, 0.62, 4.04], [11.55, 3.08, 13.78], [12.61, 4.34, 11.33], [14.96, 9.91, 0.64], [1.96, 11.33, 12.11], [12.66, 10.79, 11.92], [2.86, 9.69, 6.46], [3.42, 10.03, 1.07], [0.48, 7.05, 3.78]]}}, "density": {"method": "The volume that VASP's r²SCAN+rVV10 gave after the learned potential's quench.", "known_error": "It was about 4% under the measured density in 32 chalcogenide glasses and films.", "g_per_cm3": 5.57}, "thermal_conductivity": {"method": "Calculated by the harmonic theory of Allen and Feldman, in r²SCAN+rVV10 without spin, by our plane-wave PAW DFT code. That relaxed the cell's atoms again at its volume, to 0.003 eV/Å, and found its force constants by perturbation theory, at 420 eV and Γ. They were interpolated to 4×4×4 wavevectors. The long-ranged forces of the Born charges are left out in this cell, where the filled and empty levels at that k-point, which may be a defect's, lie within 0.5 eV, and the levels there are smeared by 0.05 eV. A mode's diffusivity sums its couplings to the others by the heat flux, and we gave that sum's delta function a Gaussian's standard deviation of 0.28 meV, which is four spacings of the lower half of the modes. The modes have Bose–Einstein statistics, and the structure is frozen at every temperature. Anharmonicity, the long free paths of sound waves, any electrons' heat and a film's interfaces are left out.", "known_error": "It usually reads low, and it failed its check on changes. For about 35 chalcogenide glasses and films at room temperature, it gave a median of about 0.75 of the measured value, and 0.6 to 1.15 for eight in ten. Most bulk selenides read about 0.7, as did Ge₂Sb₂Te₅, the best-measured film, while one laboratory's films and two Te-rich glasses mostly read high. It followed the changes among bulk Ge–Ga–Se glasses, but among like tellurides it did worse than assuming none. Other temperatures are unchecked, and many such glasses soften or crystallise below 600 K.", "at_300_k_w_per_m_k": 0.145, "along_x_y_and_z_at_300_k_w_per_m_k": [0.159, 0.14, 0.134], "by_temperature_w_per_m_k": {"100 K": 0.136, "150 K": 0.141, "200 K": 0.143, "250 K": 0.144, "300 K": 0.145, "400 K": 0.145, "500 K": 0.145, "600 K": 0.145}}, "run_times": ["r²SCAN+rVV10 relaxation, perturbation theory and Allen–Feldman sums in our DFT code (98 atoms): 4,761 s on 16 vCPUs (AMD EPYC)."]}